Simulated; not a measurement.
{"property": "binding energies and charge levels of a defect pair", "host": "β-Ga₂O₃", "formula": "Ga2O3", "space_group": "C2/m", "defect": "Ge on a site of Ga next to Sn on a site of Ga", "symbol": "Ge_Ga–Sn_Ga", "method": "The defects' values and the gaps are calculated by DFT, and not measured. The main ones are the hybrid HSE06's, with PBE0's and r²SCAN's beside them where those were obtained. The program is the DFT code, a plane-wave PAW code, at 420 eV, with one mean-value k-point in each supercell. In every functional the cell is held at r²SCAN's lattice, and the host's sites and the distances between them are r²SCAN's. At each charge r²SCAN relaxed many starts in the small cell (sites, bonds made or broken, spins and random moves), and the best of those in the main cell. HSE06 then relaxed the best few at the charges that might be stable, with further starts where a carrier might settle on one atom. PBE0, whose gap is wider, relaxed HSE06's lowest states again. Charged cells have Kumagai and Oba's correction (Phys. Rev. B 89, 195205), by our own code, with the static permittivity. Band edges are the perfect crystal's in the same functional, a hybrid's from a coarse mesh plus r²SCAN's change to a fine one, and they aren't shifted to the measured gap. As a check of the size, r²SCAN's lowest structures were relaxed again in the large cell. There is no spin–orbit coupling, dispersion term or vibrational energy. Each run's spin is collinear and fixed. Open shells with no net spin were tried only on dangling bonds in a covalent crystal, or where some moments had turned over by themselves. Holes on separate anions were mostly tried only with parallel spins, so their net spin is undecided.", "known_error": "Against 60 measured levels of pairs, most of them in Si and none a deep one in an oxide, this method's HSE06 missed by 0.09 eV on average and by at most 0.42, so close levels or spins may be in the wrong order, and 14 of the 60 came out metastable or at or beyond a band's edge. Against 18 measured binding energies HSE06 missed by 0.21 eV on average and by at most 0.74, nearly always binding too strongly. Other functionals' values weren't checked against measurements. Levels in wide-gap oxides and nitrides are probably less sure, since they move with the share of exact exchange. The large cell moved about 95% of r²SCAN's levels and bindings by 0.09 eV or less, though it tends to move a layered host's further. Searching 61 defects again, with three times the random moves, found a lower state in HSE06 for 5 of them, by 0.2 to 0.5 eV, and at 7 of 183 stable charges.", "definitions": "The two parts are nearest neighbours of their kinds of site, and an interstitial lies beside its partner or on an atom beside it. A binding energy is the separate parts' energy less the pair's, so it's positive where they attract. At a fixed charge the parts share it in the cheapest way that their counted states allow, which may leave a hole (h⁺) or an electron (e⁻) to the crystal. At a given Fermi level each has its own stable charge, and electrons come and go at that level. A neutral defect is the lowest of its neutral state and its charged ones with their carriers given to the crystal, at the band's edge or self-trapped. Each charge has the lowest sites, shape and spin that were found for it, so a level may join states on unlike sites. Levels are thermodynamic. Stable charges, structures and unlabelled values are HSE06's. A level at or just beyond an edge is of a localised state, and may lie inside the real gap, above all where HSE06's is too narrow. Another functional's values are for the same charges, from its own valence band, and may lie outside its own gap. They're left out where no such state was obtained in it, or its lowest isn't counted. A state isn't counted if a carrier has over 30% of its weight spread on the far half of the atoms, so shallow, hydrogen-like levels are missing, and such a donor or acceptor shows as charged across the gap. Nor is one in which the host breaks down at an extreme charge, by joining its anions with more holes than the parts bring or by further atoms leaving their sites, though most that have a milder charge's shape do count, as do most pairs with v_O at +2. Such states weren't searched in full. A state's energy is its cell's less the perfect cell's, with its electrons exchanged at the valence band's top and no reservoir for its atoms. Its nearest atoms are in Å from its middle. An atom's moment is the spin in its share of the cell, which can be a neighbour's dangling bond's. A small v is a vacancy.", "band_gap_eV": {"HSE06": 4.18, "PBE0": 4.9, "r2SCAN": 3.03}, "binding_energies": {"at_fixed_charge": [{"reaction": "Ge_Ga(+1) + Sn_Ga(+1) → Ge_Ga–Sn_Ga(+2)", "binding_eV": {"HSE06": -0.37, "PBE0": -0.37, "r2SCAN": -0.37, "r2SCAN_in_the_large_cell": -0.36}}], "by_fermi_level_in_HSE06": [{"fermi_level": "the host's own trapped hole's", "reaction": "Ge_Ga(+1) + Sn_Ga(+1) → Ge_Ga–Sn_Ga(+2)", "binding_eV": {"HSE06": -0.37}}, {"fermi_level": "mid-gap", "reaction": "Ge_Ga(+1) + Sn_Ga(+1) → Ge_Ga–Sn_Ga(+2)", "binding_eV": {"HSE06": -0.36}}, {"fermi_level": "the conduction band's bottom", "reaction": "Ge_Ga(+1) + Sn_Ga(+1) → Ge_Ga–Sn_Ga(+2)", "binding_eV": {"HSE06": -0.37}}], "between_neutral_defects_in_HSE06": {"binding_eV": {"HSE06": -0.37}, "with_their_carriers_in_the_crystal": ["Ge_Ga–Sn_Ga(+2)", "Ge_Ga(+1)", "Sn_Ga(+1)"]}, "further_apart_in_r2SCAN": {"charge": 2, "about": "Some pairings beyond nearest neighbours, on the nearest pair's kinds of site, each relaxed once at its spin, with no search. A negative energy means that it's bound more strongly.", "pairings": [{"sites_apart_Å": 4.47, "energy_above_the_nearest_pair_eV": {"r2SCAN": -0.11}}]}}, "stable_charges_in_HSE06": [2], "charge_transition_levels": [], "levels_at_or_just_beyond_an_edge_in_HSE06": [{"transition": "(+2/0)", "above_valence_band_eV": {"HSE06": 4.3, "PBE0": 4.69, "r2SCAN": 3.41, "r2SCAN_in_the_large_cell": 3.41}, "below_conduction_band_in_HSE06_eV": -0.11, "below_conduction_band_in_PBE0_eV": 0.22}], "parts_alone": {"Ge_Ga": {"stable_charges_in_HSE06": [1], "charge_transition_levels": []}, "Sn_Ga": {"stable_charges_in_HSE06": [1], "charge_transition_levels": []}}, "states": [{"method": "HSE06", "charge": 2, "stable_for_fermi_levels_eV": [0.0, 4.18], "net_spin_μB": 0, "structure": "One Ge lies on a 4-fold site of Ga, with 4 O at 1.75 to 1.79 Å. One Sn lies on a 6-fold site of Ga, with 6 O at 2.00 to 2.10 Å. Those two atoms are 3.38 Å apart.", "energy_eV": {"HSE06": -2760.879}, "of_which_Kumagai_Oba_correction_eV": 0.774, "nearest_atoms": ["Ge 1.66 0.00 -0.33", "Sn -1.66 0.00 0.33", "O 1.14 0.00 -2.00", "O 2.56 -1.47 -0.02", "O 2.56 1.47 -0.02", "O 0.36 0.00 0.90", "O -3.63 0.00 -0.03", "O -1.29 1.58 -0.87", "O -1.28 -1.58 -0.87", "O -1.77 -1.51 1.76", "O -1.77 1.51 1.76"], "next_state_found": {"method": "HSE06", "higher_by_eV": {"HSE06": 0.05}, "net_spin_μB": 0, "structure": "One Sn lies on a 6-fold site of Ga, with 6 O at 2.01 to 2.09 Å. One Ge lies on a 4-fold site of Ga, with 4 O at 1.74 to 1.78 Å. Those two atoms are 3.41 Å apart."}}, {"method": "HSE06", "charge": 0, "stable_for_fermi_levels_eV": null, "net_spin_μB": 0, "structure": "One Sn lies on a 6-fold site of Ga, with 6 O at 1.97 to 2.13 Å. One Ge lies on a 6-fold site of Ga, with 5 O at 1.95 to 2.39 Å. Those two atoms are 3.18 Å apart.", "energy_eV": {"HSE06": -2752.285}, "of_which_Kumagai_Oba_correction_eV": 0}], "search": {"charges_tried": [-2, -1, 0, 1, 2], "r2SCAN_relaxations_in_the_small_cell": 305, "r2SCAN_relaxations_in_the_main_cell": 26, "HSE06_relaxations": 6}, "host_crystal": {"lattice": "relaxed in r²SCAN", "primitive_cell_Å": ["0.0000 3.0389 0.0000", "-1.3883 0.0000 5.6397", "6.1273 -1.5195 0.0024"], "atoms_Å": ["Ga 0.7000 0.0000 1.6630", "Ga 4.0390 1.5195 3.9792", "Ga 3.9246 0.0000 1.0480", "Ga 0.8144 1.5195 4.5941", "O 1.1667 0.0000 3.4363", "O 3.5723 1.5195 2.2059", "O 2.0360 0.0000 0.3591", "O 2.7030 1.5195 5.2830", "O 5.0319 0.0000 4.2674", "O -0.2929 1.5195 1.3748"], "static_permittivity_in_r2SCAN_xx_yy_zz": [10.2, 10.4, 12.2], "supercells": {"small": {"atoms": 80, "nearest_image_Å": 9.5}, "main": {"atoms": 170, "nearest_image_Å": 12.6, "matrix": [[-2, -2, -1], [-4, 1, 0], [1, -1, -2]], "k_point": [0.23, -0.188, -0.083]}, "large": {"atoms": 340, "nearest_image_Å": 16.3}}}, "notes_on_the_results": {"notes_with_values_in_HSE06_unless_they_name_another_method": ["In HSE06 the host traps a hole by itself, 0.24 eV from the band's edge, so a further one that a defect holds no more than 0.05 eV deeper isn't counted."]}, "run_times": ["search of many r²SCAN relaxations, four at a time, in the small cell, 9 runs (80 atoms): 839 to 1,233 s each on 16 vCPUs (AMD EPYC, Intel Xeon).", "r²SCAN relaxation, in the main cell, 28 runs: 46 to 309 s each on 8 vCPUs (AMD EPYC).", "HSE06 band edges, in the primitive cell (10 atoms): 16 s on 32 vCPUs (AMD EPYC).", "r²SCAN band edges, in the primitive cell, 2 runs (10 atoms): 4 to 44 s each on 32 vCPUs (AMD EPYC).", "HSE06 relaxation, in the main cell, 7 runs: 7 to 16 s each on one H100.", "r²SCAN relaxation, in the large cell: 58 s on 32 vCPUs (AMD EPYC).", "r²SCAN relaxation, in the large cell, 2 runs: 6 s each on one H100.", "PBE0 relaxation, in the main cell, 3 runs: 6 to 7 s each on one H100.", "PBE0 band edges, in the primitive cell (10 atoms): 13 s on 32 vCPUs (AMD EPYC)."]}